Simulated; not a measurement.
{"formula": "C15H10AgN5O4", "space_group": "P2_1", "property": "electric field gradients and quadrupole couplings", "method": {"name": "r²SCAN+rVV10", "program": "dft", "known_error": "In our tests on 74 crystals, 83 quadrupole couplings of various elements lay typically 10% from the measured ones, and within 25% four times in five, though small ones can be far off."}, "notes": ["The gradients are for atoms at rest. Vzz is the tensor's principal value of largest size. A coupling is the size of eQVzz/h, for the isotope's tabulated quadrupole moment Q (Stone, IAEA, INDC(NDS)-0833, 2021). A site's number counts its element's sites in the structure's order.", "Our tests had no ²H, and no ¹⁴N in a molecule. Where water or a CH₃, NH₃ or NH₄ group turns, a measured coupling is an average, and can be far smaller.", "The remaining notes are on the crystal's structure and ground state.", "r²SCAN+rVV10 puts Cu's and Ag's filled d levels too high, so such a compound's gap is typically 0.6 to 1.1 eV too narrow, and can close."], "caution": "Some of these results are doubtful; see the notes after them.", "values": {"sites": {"Ag": {"Vzz_1e21_V_per_m2": 12.1, "asymmetry": 0.76}, "C1": {"Vzz_1e21_V_per_m2": 2.62, "asymmetry": 0.3}, "C2": {"Vzz_1e21_V_per_m2": 3.09, "asymmetry": 0.05}, "C3": {"Vzz_1e21_V_per_m2": 2.71, "asymmetry": 0.32}, "C4": {"Vzz_1e21_V_per_m2": -2.9, "asymmetry": 0.37}, "C5": {"Vzz_1e21_V_per_m2": 2.1, "asymmetry": 0.73}, "C6": {"Vzz_1e21_V_per_m2": -2.91, "asymmetry": 0.3}, "C7": {"Vzz_1e21_V_per_m2": 3.26, "asymmetry": 0.04}, "C8": {"Vzz_1e21_V_per_m2": 2.71, "asymmetry": 0.35}, "C9": {"Vzz_1e21_V_per_m2": 2.25, "asymmetry": 0.48}, "C10": {"Vzz_1e21_V_per_m2": 2.19, "asymmetry": 0.4}, "C11": {"Vzz_1e21_V_per_m2": 2.82, "asymmetry": 0.35}, "C12": {"Vzz_1e21_V_per_m2": -2.12, "asymmetry": 0.06}, "C13": {"Vzz_1e21_V_per_m2": -4.06, "asymmetry": 0.06}, "C14": {"Vzz_1e21_V_per_m2": -2.1, "asymmetry": 0.08}, "C15": {"Vzz_1e21_V_per_m2": -3.93, "asymmetry": 0.1}, "O1": {"Vzz_1e21_V_per_m2": 21.2, "asymmetry": 0.78, "isotope": "17O", "quadrupole_coupling_size_MHz": 13.1, "highest_NQR_line_MHz": 3.6}, "O2": {"Vzz_1e21_V_per_m2": 21.9, "asymmetry": 0.72, "isotope": "17O", "quadrupole_coupling_size_MHz": 13.5, "highest_NQR_line_MHz": 3.75}, "O3": {"Vzz_1e21_V_per_m2": -14.2, "asymmetry": 0.43, "isotope": "17O", "quadrupole_coupling_size_MHz": 8.82, "highest_NQR_line_MHz": 2.56}, "O4": {"Vzz_1e21_V_per_m2": 21.2, "asymmetry": 0.86, "isotope": "17O", "quadrupole_coupling_size_MHz": 13.1, "highest_NQR_line_MHz": 3.55}, "N1": {"Vzz_1e21_V_per_m2": -8.17, "asymmetry": 0.33, "Vzz_axis": "at 88° to the line to its nearest atom, an H", "isotope": "14N", "quadrupole_coupling_size_MHz": 4.04, "highest_NQR_line_MHz": 3.36}, "N2": {"Vzz_1e21_V_per_m2": -8.08, "asymmetry": 0.36, "Vzz_axis": "at 86° to the line to its nearest atom, an H", "isotope": "14N", "quadrupole_coupling_size_MHz": 3.99, "highest_NQR_line_MHz": 3.35}, "N3": {"Vzz_1e21_V_per_m2": -5.83, "asymmetry": 0.28, "Vzz_axis": "towards a neighbouring C", "isotope": "14N", "quadrupole_coupling_size_MHz": 2.88, "highest_NQR_line_MHz": 2.37}, "N4": {"Vzz_1e21_V_per_m2": -5.47, "asymmetry": 0.31, "Vzz_axis": "towards a neighbouring C", "isotope": "14N", "quadrupole_coupling_size_MHz": 2.7, "highest_NQR_line_MHz": 2.24}, "N5": {"Vzz_1e21_V_per_m2": -0.5, "asymmetry": 0.91, "Vzz_axis": "at 85° to its shortest bond (to O)", "isotope": "14N", "quadrupole_coupling_size_MHz": 0.247, "highest_NQR_line_MHz": 0.241}, "H1": {"Vzz_1e21_V_per_m2": 2.83, "asymmetry": 0.08, "isotope": "2H", "quadrupole_coupling_size_MHz": 0.196, "highest_NQR_line_MHz": 0.151}, "H2": {"Vzz_1e21_V_per_m2": 2.89, "asymmetry": 0.05, "isotope": "2H", "quadrupole_coupling_size_MHz": 0.2, "highest_NQR_line_MHz": 0.152}, "H3": {"Vzz_1e21_V_per_m2": 2.99, "asymmetry": 0.26, "isotope": "2H", "quadrupole_coupling_size_MHz": 0.206, "highest_NQR_line_MHz": 0.168}, "H4": {"Vzz_1e21_V_per_m2": 2.96, "asymmetry": 0.27, "isotope": "2H", "quadrupole_coupling_size_MHz": 0.204, "highest_NQR_line_MHz": 0.167}, "H5": {"Vzz_1e21_V_per_m2": 2.83, "asymmetry": 0.08, "isotope": "2H", "quadrupole_coupling_size_MHz": 0.196, "highest_NQR_line_MHz": 0.151}, "H6": {"Vzz_1e21_V_per_m2": 2.88, "asymmetry": 0.06, "isotope": "2H", "quadrupole_coupling_size_MHz": 0.199, "highest_NQR_line_MHz": 0.152}, "H7": {"Vzz_1e21_V_per_m2": 2.86, "asymmetry": 0.08, "isotope": "2H", "quadrupole_coupling_size_MHz": 0.198, "highest_NQR_line_MHz": 0.152}, "H8": {"Vzz_1e21_V_per_m2": 2.91, "asymmetry": 0.06, "isotope": "2H", "quadrupole_coupling_size_MHz": 0.201, "highest_NQR_line_MHz": 0.154}, "H9": {"Vzz_1e21_V_per_m2": 2.86, "asymmetry": 0.05, "isotope": "2H", "quadrupole_coupling_size_MHz": 0.197, "highest_NQR_line_MHz": 0.15}, "H10": {"Vzz_1e21_V_per_m2": 2.81, "asymmetry": 0.07, "isotope": "2H", "quadrupole_coupling_size_MHz": 0.194, "highest_NQR_line_MHz": 0.149}}}, "structure": {"cell": {"a": 3.624, "b": 11.996, "c": 16.718, "beta": 90.44}, "sites": [["Ag", "2a", 0.0961, 0.0052, 0.2356], ["C", "2a", 0.0532, 0.8131, 0.4241], ["C", "2a", 0.1113, 0.8579, 0.4994], ["C", "2a", 0.1315, 0.5025, 0.082], ["C", "2a", 0.1542, 0.7027, 0.4068], ["C", "2a", 0.1791, 0.5632, 0.2975], ["C", "2a", 0.1844, 0.4764, 0.1633], ["C", "2a", 0.2239, 0.4276, 0.0225], ["C", "2a", 0.2695, 0.7952, 0.5603], ["C", "2a", 0.3214, 0.6387, 0.4667], ["C", "2a", 0.3347, 0.3733, 0.1839], ["C", "2a", 0.3767, 0.3249, 0.0416], ["C", "2a", 0.3734, 0.6857, 0.5426], ["C", "2a", 0.4098, 0.696, 0.856], ["C", "2a", 0.4311, 0.2995, 0.1224], ["C", "2a", 0.4634, 0.1199, 0.3964], ["O", "2a", 0.3086, 0.8736, 0.1408], ["O", "2a", 0.345, 0.3336, 0.7562], ["O", "2a", 0.3431, 0.4898, 0.3343], ["O", "2a", 0.3743, 0.2209, 0.8582], ["N", "2a", 0.0778, 0.6641, 0.3303], ["N", "2a", 0.0785, 0.5567, 0.2183], ["N", "2a", 0.2843, 0.6109, 0.8374], ["N", "2a", 0.3332, 0.0667, 0.3459], ["N", "2a", 0.4701, 0.3089, 0.8251], ["H", "2a", 0.016, 0.5831, 0.0665], ["H", "2a", 0.0291, 0.943, 0.5115], ["H", "2a", 0.0576, 0.2199, 0.7056], ["H", "2a", 0.0577, 0.1232, 0.806], ["H", "2a", 0.0758, 0.3632, 0.6223], ["H", "2a", 0.1793, 0.4496, 0.9604], ["H", "2a", 0.3161, 0.8307, 0.619], ["H", "2a", 0.3787, 0.3516, 0.2458], ["H", "2a", 0.4114, 0.5549, 0.454], ["H", "2a", 0.4558, 0.2669, -0.0048]], "relaxed_in": "r²SCAN+rVV10", "starting_structure": "a measured one from the Crystallography Open Database"}, "ground_state": {"method": "r²SCAN+rVV10", "program": "dft", "energy_above_hull_meV_per_atom": 354, "magnetic_order": "none"}, "notes_on_the_results": {"notes": ["By Löwdin's projections, N1's p orbital along the axis of Vzz holds 1.62 electrons, and the two across it 1.24 each on average; N2's p orbital along the axis of Vzz holds 1.62 electrons, and the two across it 1.24 each on average; N3's p orbital along the axis of Vzz holds 1.47 electrons, and the two across it 1.18 each on average. These counts move charge from anions to cations, so they compare only between sites with like neighbours, and to about 0.03 electron. In our tests such counts followed large changes of a gradient, but not always those of about 10%.", "Where the asymmetry is near 1, Vzz's sign and axis say little."]}, "run_times": {"this_property": ["r²SCAN+rVV10 single point with electric field gradients (70 atoms, 60 k-points): 41 s on 16 vCPUs (AMD EPYC).", "r²SCAN+rVV10 single point (70 atoms, 60 k-points): 65 s on 16 vCPUs (AMD EPYC).", "Together these used 28 vCPU-minutes."]}}